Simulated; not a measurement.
{"formula": "CsTlFe2Cl8", "space_group": "C2/m", "property": "electric field gradients and quadrupole couplings", "method": {"name": "r²SCAN+U+rVV10 (U = 2.5 eV on Fe)", "program": "dft", "known_error": "In our tests on 74 crystals, none a known magnet or with a U, 83 quadrupole couplings lay typically 10% from the measured ones, but small ones can be far off, and in four salts with nearly degenerate d orbitals Fe's Mössbauer splittings were mostly 1.6 to 3 times too large."}, "notes": ["The gradients are for atoms at rest. Vzz is the tensor's principal value of largest size. A coupling is the size of eQVzz/h, for the isotope's tabulated quadrupole moment Q (Stone, IAEA, INDC(NDS)-0833, 2021). A site's number counts its element's sites in the structure's order.", "Spin–orbit coupling is left out, which can move the gradients at and beside Tl. In our tests it moved some heavy elements' by next to nothing, and Bi's in Bi₂Se₃ by over half.", "We haven't compared a gradient at Tl with measurement, so the known error doesn't cover it.", "The gradients are those of the magnetic state, whose order, uneven filling of the orbitals or slight distortion can give a site a gradient or an asymmetry that the structure's symmetry forbids. Where it makes a site's atoms differ, the largest is given. An NQR line leaves out the hyperfine field of that order, which would split it.", "The remaining notes are on the crystal's structure and ground state.", "In our tests on five chlorides and bromides, the gap in r²SCAN with a U was up to 1.5 eV too narrow.", "r²SCAN+U+rVV10 can choose the wrong magnetic order, or give one to a crystal that really has none."], "caution": "The crystal's structure or ground state is in some doubt; see the notes after the results.", "values": {"sites": {"Cs": {"Vzz_1e21_V_per_m2": -7.74, "asymmetry": 0.76, "isotope": "133Cs", "quadrupole_coupling_size_MHz": 0.642, "highest_NQR_line_MHz": 0.129}, "Tl": {"Vzz_1e21_V_per_m2": -9.93, "asymmetry": 0.43}, "Fe": {"Vzz_1e21_V_per_m2": -1.82, "asymmetry": 0.24}, "Cl1": {"Vzz_1e21_V_per_m2": 10.0, "asymmetry": 0.01, "Vzz_axis": "towards a neighbouring Fe", "isotope": "35Cl", "quadrupole_coupling_size_MHz": 19.8, "highest_NQR_line_MHz": 9.9}, "Cl2": {"Vzz_1e21_V_per_m2": 10.1, "asymmetry": 0.18, "Vzz_axis": "towards a neighbouring Fe", "isotope": "35Cl", "quadrupole_coupling_size_MHz": 19.9, "highest_NQR_line_MHz": 10.0}, "Cl3": {"Vzz_1e21_V_per_m2": 9.08, "asymmetry": 0.21, "Vzz_axis": "towards a neighbouring Fe", "isotope": "35Cl", "quadrupole_coupling_size_MHz": 17.9, "highest_NQR_line_MHz": 9.04}}}, "structure": {"cell": {"a": 9.933, "b": 7.133, "c": 10.779, "beta": 93.33}, "sites": [["Cs", "2a", 0, 0, 0], ["Tl", "2c", 0, 0, 0.5], ["Fe", "4i", 0.4481, 0, 0.7368], ["Cl", "4i", 0.3258, 0, 0.5595], ["Cl", "4i", 0.3415, 0, 0.9114], ["Cl", "8j", 0.0813, 0.2514, 0.7395]], "relaxed_in": "r²SCAN+U+rVV10 (U = 2.5 eV on Fe)", "starting_structure": "a calculated one from the Alexandria database"}, "ground_state": {"method": "r²SCAN+U+rVV10", "program": "dft", "energy_above_hull_meV_per_atom": 35, "magnetic_order": "antiferromagnetic"}, "notes_on_the_results": {"notes": ["By Löwdin's projections, Cl1's p orbital along the axis of Vzz holds 1.73 electrons, and the two across it 1.89 each on average; Cl2's p orbital along the axis of Vzz holds 1.74 electrons, and the two across it 1.89 each on average; Cl3's p orbital along the axis of Vzz holds 1.74 electrons, and the two across it 1.88 each on average. These counts move charge from anions to cations, so they compare only between sites with like neighbours, and to about 0.03 electron. In our tests an imbalance of under 0.2 electron followed the gradient poorly.", "The remaining notes are on the crystal's structure and ground state.", "The crystal's relaxation moved far from the starting structure."]}, "run_times": {"this_property": ["r²SCAN+U+rVV10 single point with electric field gradients (24 atoms, 64 k-points, spin-polarised): 1.7 min on 16 vCPUs (Intel Xeon).", "r²SCAN+U+rVV10 single point (24 atoms, 64 k-points, spin-polarised): 1.8 min on 16 vCPUs (Intel Xeon).", "Together these used 57 vCPU-minutes."]}}